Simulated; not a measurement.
{"formula": "CsLiTl2Br8", "space_group": "R32", "property": "relaxed structure and formation energy", "method": {"name": "r²SCAN+rVV10", "program": "dft"}, "notes": ["A learned potential took the relaxation's first steps, and DFT finished it. No distortion of lower symmetry was looked for, except any that an order of spins or orbitals brings, so the crystal may be unstable against one.", "The values with spin–orbit coupling rest on a further run, with no atom moved. All the others leave it out.", "The hull is built from a list of measured and predicted phases of these elements, in the same method. Most of those were relaxed by a learned potential and then loosely by DFT, which in a few left the potential's cell as it was.", "Without spin–orbit coupling, which lowers free atoms of Tl, Pb, Bi and Po, the cohesive energy is too high.", "A label such as Br1 counts that element's sites, in the structure's order.", "The formation energy is relative to bcc Cs, bcc Li, hcp Tl and solid Br₂.", "Our list of phases has no other structure of this formula, so none was compared.", "The gap of a halide in r²SCAN+rVV10 is typically 25 to 35% too narrow, by our tests.", "With spin–orbit coupling a gap in r²SCAN+rVV10 is usually too narrow, so it needn't be nearer the real one than the gap without."], "values": {"formation_energy_eV_per_atom": -1.004, "energy_above_hull_meV_per_atom": 42, "cohesive_energy_eV_per_atom": 2.58, "band_gap_eV": 2.03, "gap_is_direct": false, "least_direct_gap_eV": 2.08, "density_g_per_cm3": 4.85, "volume_Å3_per_atom": 33.91, "magnetic_order": "none", "formation_energy_with_spin_orbit_eV_per_atom": -0.998, "band_gap_with_spin_orbit_eV": 1.91, "least_direct_gap_with_spin_orbit_eV": 1.97, "dimensions_of_bonding": 3, "is_polar": false, "nearest_neighbours_Å": {"Tl–Br": 2.6, "Li–Br": 2.84, "Cs–Br": 3.9}, "neighbours": {"Cs": "12 Br (6 at 3.90 and 6 at 3.92 Å) [CsBr₁₂ anticuboctahedron]", "Li": "6 Br at 2.84 Å [LiBr₆ trigonal prism]", "Tl": "4 Br at 2.60 Å [TlBr₄ tetrahedron, angles 106 to 113°]", "Br1": "1 Tl at 2.60 Å and 3 Cs at 3.92 Å", "Br2": "1 Tl at 2.60 Å, 1 Li at 2.84 Å and 1 Cs at 3.90 Å"}, "lowest_mixture_of_other_formulas": [{"formula": "TlBr3", "space_group": "C2/m", "share_of_atoms": 0.444, "formation_energy_eV_per_atom": -0.577, "structure_is_by_analogy": true}, {"formula": "Cs3Tl2Br9", "space_group": "R-3c", "share_of_atoms": 0.389, "formation_energy_eV_per_atom": -1.289, "structure_is_by_analogy": true}, {"formula": "LiBr", "space_group": "Fm-3m", "share_of_atoms": 0.167, "formation_energy_eV_per_atom": -1.736, "structure_is_from": "the Materials Project"}], "energy_above_that_mixture_meV_per_atom": 42}, "structure": {"cell": {"a": 6.784, "c": 30.629}, "sites": [["Cs", "3a", 0, 0, 0], ["Li", "3b", 0, 0, 0.5], ["Tl", "6c", 0, 0, 0.2499], ["Br", "6c", 0, 0, 0.3346], ["Br", "18f", -0.0025, 0.3671, 0.2268]], "relaxed_in": "r²SCAN+rVV10", "before_relaxation": {"source": "a calculated one from the Alexandria database", "space_group": "R32", "cell": {"a": 6.994, "c": 32.342}, "sites": [["Cs", "3a", 0, 0, 0], ["Li", "3b", 0, 0, 0.5], ["Tl", "6c", 0, 0, 0.2477], ["Br", "6c", 0, 0, 0.3289], ["Br", "18f", 0.0086, 0.3662, 0.2255]]}}, "notes_on_the_results": {"notes": ["Through its 6 Br, Li shares corners with 6 Tl. Through its 4 Br, Tl shares corners with 3 Li. That count leaves out Cs.", "No moments survive from a start with parallel spins.", "The band gap is indirect, from a point near k = (0, 0, 1.2) to Γ. At their nearest, the two edges' k-points lie 0.25 Å⁻¹ apart. The least direct gap lies at a point near k = (0, 0, 0.25). Here k is in the reciprocal axes of the conventional cell."], "on_the_method": {"known_error": "On compounds with a large volume per atom in our tests, it missed measured formation enthalpies by 0.06 eV per atom and volumes by 1.7% on average. Its competing phases and elements may have used any of our builds. Put on one zero, their energies agreed within 0.13 meV per atom in nine of ten, but about one magnetic run in fifty ended in another state."}}, "run_times": {"relaxation_and_ground_state": ["The learned potential PET-MAD, first guess at the structure, which DFT may not use (12 atoms): 12 s on 4 vCPUs (AMD EPYC).", "r²SCAN+rVV10 single point, 3 runs (12 atoms): from 7 s (25 k-points) to 14 s (108 k-points) on 4 vCPUs (Intel Xeon), summing to 33 s.", "r²SCAN+rVV10 relaxation (12 atoms, 25 k-points, 7 steps): 18 s on 4 vCPUs (Intel Xeon).", "r²SCAN+rVV10 single point with band energies (12 atoms, 25 k-points, bands at 40 k-points): 9 s on 16 vCPUs (Intel Xeon).", "r²SCAN+rVV10 single point with band energies, 2 runs (12 atoms, 25 k-points): 8 s (bands at 6 k-points) and 10 s (bands at 14 k-points) on 4 vCPUs (Intel Xeon).", "r²SCAN+rVV10+SOC single point with band energies, 2 runs (12 atoms, 25 k-points): 14 s (bands at 12 k-points) and 16 s (with a search for the band edges over many further k-points) on 16 vCPUs (Intel Xeon).", "Together these used 16 vCPU-minutes."]}}